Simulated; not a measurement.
{"formula": "K3HoTm2S6", "space_group": "C2/m", "property": "Bader charges", "method": {"name": "r²SCAN+rVV10, with Bader's analysis of the density", "program": "our DFT code", "known_error": "In our tests on ten compounds of lanthanides with 4f in the core, our DFT code's charge on the lanthanide was 0.03 to 0.08 e higher than VASP's, and no other element's differed by more."}, "notes": ["A Bader charge is not an oxidation state: in a salt it's usually smaller, and in an alloy it also counts how the atoms share the space.", "Our own script averages the atoms' charges, and gives any maximum of the density on a bond between two like atoms of a non-metal or metalloid to those atoms.", "The remaining notes are on the crystal's structure and ground state.", "Ho and Tm are calculated as trivalent, with their 4f electrons held in the core, so those moments and levels are left out. Their PAW files are pslibrary's, regenerated with an added f projector that was set by agreement with VASP.", "Tm's empty 4f level may really lie below the conduction band, and narrow the gap.", "The gap in r²SCAN+rVV10 is usually too narrow, unless a real 4f level lies inside it."], "values": {"mean_charges_e": {"K": 0.8, "Ho": 1.97, "Tm": 1.99, "S": -1.39}, "mean_basin_volumes_Å3": {"K": 20.4, "Ho": 15.2, "Tm": 14.4, "S": 32.0}}, "structure": {"cell": {"a": 6.877, "b": 11.913, "c": 7.613, "beta": 107.53}, "sites": [["K", "2a", 0, 0, 0], ["K", "4g", 0, 0.3338, 0], ["Ho", "2d", 0, 0.5, 0.5], ["Tm", "4h", 0, 0.1667, 0.5], ["S", "4i", 0.2318, 0, 0.7019], ["S", "8j", 0.2352, 0.3322, 0.7021]], "relaxed_in": "r²SCAN+rVV10", "starting_structure": "a calculated one from the Alexandria database"}, "ground_state": {"method": "r²SCAN+rVV10", "program": "our DFT code", "energy_above_hull_meV_per_atom": 0, "magnetic_order_without_4f_moments": "none"}, "run_times": {"this_property": ["Our DFT code, r²SCAN+rVV10 single point with Bader charges (12 atoms, 180 k-points): 16 s on 16 vCPUs (Intel Xeon)."]}}